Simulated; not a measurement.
{"formula": "ZrPtZn11", "space_group": "C2/m", "property": "orbital make-up of the electronic states", "method": {"name": "r²SCAN, with Löwdin's projections of the states", "program": "our DFT code", "known_error": "In our tests on 61 crystals, our DFT code and VASP agreed within 0.05 eV on a centre and 1 point on a share nine times in ten, but another choice of orbitals often changes a share by 10 to 60% of itself, and typically moves a centre by 0.1 eV, or by 0.3 for an early metal's d and 0.7 for a metal's p."}, "notes": ["Our DFT code projects the states on free atoms' orbitals, made orthogonal by Löwdin's method, and our own script averages over energy, so counts and shares are approximate.", "A shell's centre is the mean energy of the middle 80% of its filled states, over all its element's atoms, and its marks are the means around their 10% and 90% points. Its count includes its share of the bonds, so a formally empty shell has one too.", "In our tests against measurement (in arXiv:1505.05245 and arXiv:2007.11150), r²SCAN put the d states of Zn and Cd 1.6 to 3.2 eV too high.", "Energies are from the Fermi level, and states are counted down to −12 eV, or −17 for Zr 4d and Zn 3d. A shell may have gaps between its marks, so its centre is a mean and needn't be a level. Weight in a distant band can pull a mark far out, and the centre too.", "Densities of states are of both spins, and are converged to about 5%, except beside narrow peaks and in dips. Those at the Fermi level are averaged over about 0.1 eV, so beside a steep edge they take in its tail.", "These states are calculated without spin–orbit coupling, which would split Pt 5d."], "caution": "Some of these results are doubtful; see the notes after them.", "structure": {"cell": {"a": 5.083, "b": 12.3, "c": 6.626, "beta": 112.02}, "sites": [["Zr", "2a", 0, 0, 0], ["Pt", "2c", 0, 0, 0.5], ["Zn", "2d", 0, 0.5, 0.5], ["Zn", "4e", 0.25, 0.25, 0], ["Zn", "8j", 0.0989, 0.3937, 0.2092], ["Zn", "8j", 0.1675, 0.1752, 0.3503]], "relaxed_in": "r²SCAN", "starting_structure": "a calculated one from the Alexandria database"}, "values": {"filled_shells": {"Zr 4d": {"electrons_per_atom": 3.8, "centre_eV": -1.81, "lower_mark_eV": -6.0, "upper_mark_eV": -0.3}, "Pt 5d": {"electrons_per_atom": 9.3, "centre_eV": -3.85, "lower_mark_eV": -6.5, "upper_mark_eV": -2.0}, "Zn 3d": {"electrons_per_atom": 10.0, "centre_eV": -7.74, "lower_mark_eV": -8.5, "upper_mark_eV": -7.1}}, "states_at_the_fermi_level_per_eV_per_atom": 0.28, "mean_states_per_eV_per_atom_in_ranges_from_the_fermi_level": {"−1.5 to 0 eV": 0.37, "−0.3 to 0 eV": 0.34, "0 to 0.3 eV": 0.23, "0 to 1.5 eV": 0.24}, "shares_at_the_fermi_level_percent": {"Zr 4d": 32, "Pt 5d": 7, "Zn 3d": 2, "the rest": 59}, "states_at_the_fermi_level_per_eV_per_atom_of_its_element": {"Zr 4d": 1.13, "Pt 5d": 0.25, "Zn 3d": 0.008}}, "ground_state": {"method": "r²SCAN", "program": "our DFT code", "energy_above_hull_meV_per_atom": 23, "magnetic_order": "none"}, "notes_on_the_results": {"notes": ["Within 1.5 eV of the Fermi level the density of states, per eV and atom and averaged over about 0.1 eV, is highest (0.43) at −1.45 eV. Within 1.5 eV of the Fermi level it is lowest (0.18) at +1.20 eV.", "The rest of the states lies in shells that aren't named, such as most elements' outer s, or in no orbital, as between the atoms. At the Fermi level it is so large that the named shells are a poor description. Most metals' empty p shells aren't projected on, so their neighbours' counts and shares take in part of that weight."]}, "run_times": {"this_property": ["Our DFT code, r²SCAN single point with density of states (13 atoms, 384 k-points, 2,475-point k-mesh for the density of states): 78 s on 16 vCPUs (AMD EPYC)."]}}